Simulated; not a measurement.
{"material": "amorphous Si₉₃Al₇ oxynitride with 72% N", "nominal_atomic_percent": {"Al": 2.86, "N": 42.55, "O": 16.55, "Si": 38.04}, "how_its_cells_were_made": "The learned potential PET-MAD-S 1.6 cooled 6 melts of about 99 atoms (starting temperature 3700 to 4300 K) at 80 to 95 K/ps, with its pressure corrected to DFT's, to 45% of their starting temperature, and then to 300 K in a few ps. VASP, in r²SCAN+rVV10 without spin, then relaxed each glass's atoms and volume at 0 K. Springs kept the hot anions from pairing. So fast a quench leaves more disorder than a real glass has, and the composition may really crystallise or unmix.", "cell": "Number 3 of 6. One cell's values scatter about the glass's.", "atoms_in_the_cell": {"Al": 3, "N": 43, "O": 16, "Si": 38}, "structure": {"method": "A learned potential's quench, last relaxed in r²SCAN+rVV10 by our DFT code.", "cubic_cell_side_angstrom": 10.352, "positions_angstrom": {"Al": [[6.12, 7.35, 9.68], [6.29, 7.73, 4.62], [0.6, 4.05, 4.44]], "N": [[5.07, 7.13, 3.3], [6.71, 10.1, 8.25], [0.91, 6.43, 0.75], [9.1, 2.98, 9.4], [7.97, 8.59, 1.77], [0.2, 8.41, 3.1], [2.6, 7.42, 7.04], [9.04, 3.75, 7.09], [2.96, 8.98, 4.02], [4.02, 5.16, 1.47], [2.71, 7.52, 1.93], [8.01, 7.36, 4.09], [1.27, 2.83, 7.81], [5.23, 3.93, 5.15], [0.42, 5.4, 5.78], [8.05, 7.28, 9.54], [4.7, 3.97, 9.23], [8.91, 5.94, 1.88], [0.78, 8.29, 5.68], [0.42, 7.69, 8.48], [3.35, 4.8, 6.96], [4.15, 9.01, 8.49], [1.78, 10.3, 7.6], [6.28, 1.14, 5.69], [5.67, 8.98, 0.31], [4.44, 1.04, 9.06], [2.79, 6.05, 9.55], [2.07, 3.09, 5.03], [0.22, 3.65, 1.03], [0.99, 0.53, 4.12], [3.86, 1.29, 4.32], [8.57, 0.01, 3.91], [6.37, 6.39, 0.81], [2.89, 6.19, 4.61], [8.21, 4.72, 4.75], [6.79, 2.29, 3.52], [9.71, 1.22, 1.67], [3.94, 2.16, 6.94], [4.44, 9.65, 6.22], [6.57, 4.99, 2.99], [5.85, 9.79, 3.47], [0.93, 1.25, 10.0], [9.29, 1.09, 7.69]], "O": [[6.79, 0.74, 1.35], [5.05, 6.63, 8.36], [5.06, 6.81, 5.95], [0.29, 5.18, 8.85], [9.87, 2.7, 3.92], [8.57, 6.4, 7.04], [0.8, 9.17, 0.67], [8.96, 10.05, 9.89], [7.74, 3.16, 1.18], [2.71, 3.19, 0.21], [5.13, 2.71, 1.31], [2.1, 2.09, 2.36], [6.82, 8.8, 5.89], [0.82, 5.13, 3.09], [6.63, 2.53, 8.05], [8.91, 8.89, 7.45]], "Si": [[9.2, 2.71, 0.72], [0.72, 1.23, 8.25], [4.18, 3.73, 0.52], [8.8, 8.66, 3.3], [1.46, 2.44, 0.89], [1.13, 6.43, 9.33], [1.59, 6.66, 5.71], [10.23, 0.14, 0.44], [2.51, 3.25, 6.67], [5.02, 2.5, 8.38], [1.07, 7.98, 1.7], [8.27, 2.52, 7.97], [5.47, 5.94, 2.13], [1.23, 9.21, 4.31], [8.44, 10.12, 8.35], [6.15, 10.03, 6.61], [6.99, 0.68, 4.16], [9.11, 5.16, 6.16], [1.33, 8.6, 7.3], [5.32, 9.94, 9.35], [2.8, 6.19, 0.9], [3.43, 7.41, 3.48], [7.96, 7.02, 0.88], [4.22, 7.88, 7.18], [4.86, 2.2, 5.42], [9.84, 1.16, 3.44], [10.24, 3.75, 8.33], [3.54, 0.16, 7.72], [9.04, 7.46, 8.18], [4.16, 5.38, 5.52], [6.58, 2.27, 1.83], [6.73, 3.9, 4.24], [4.28, 10.0, 4.38], [2.24, 1.76, 3.97], [3.96, 5.34, 8.49], [6.51, 9.51, 1.69], [0.07, 5.19, 1.7], [8.06, 5.82, 3.4]]}}, "density": {"method": "The volume that VASP's r²SCAN+rVV10 gave after the learned potential's quench.", "known_error": "It was 4% from the measured density (root mean square) in 45 oxide glasses and dense films.", "g_per_cm3": 3.0}, "thermal_conductivity": {"method": "Calculated by the harmonic theory of Allen and Feldman, in r²SCAN+rVV10 without spin, by our plane-wave PAW DFT code. That relaxed the cell's atoms again at its volume, to 0.003 eV/Å, and found its force constants by perturbation theory, at 500 eV and Γ. They were interpolated to 4×4×4 wavevectors, with the long-ranged forces of the Born charges. A mode's diffusivity sums its couplings to the others by the heat flux, and we gave that sum's delta function a Gaussian's standard deviation of 1.8 meV, which is four spacings of the lower half of the modes. The modes have Bose–Einstein statistics, and the structure is frozen at every temperature. Anharmonicity, the long free paths of sound waves, any electrons' heat and a film's interfaces are left out.", "known_error": "It usually reads low, and it failed its check on films. For about 55 bulk oxide glasses at room temperature, it gave a median 0.8 of the measured value, and 0.65 to 1.1 for eight in ten. About a quarter of those were measured as diffusivities, which we multiplied by our own heat capacities. For 19 oxide and nitride films the median was 0.8 too, but that range was 0.5 to 1.6, and it predicted the changes between one laboratory's films no better than assuming none. In–Zn and In–Ga–Zn oxides read 0.45 to 0.75, and no oxide of Hf or Zr could be checked. Other temperatures are nearly unchecked, and the cold values can be much lower still, as Si₃N₄'s was at 100 K.", "cautions": ["Some of these results are doubtful; see the notes after them."], "at_300_k_w_per_m_k": 1.37, "along_x_y_and_z_at_300_k_w_per_m_k": [1.39, 1.49, 1.24], "by_temperature_w_per_m_k": {"100 K": 0.505, "150 K": 0.814, "200 K": 1.05, "250 K": 1.24, "300 K": 1.37, "400 K": 1.56, "500 K": 1.67, "600 K": 1.74}, "notes_on_the_results": {"cautions": ["In this cell, halving or doubling the Gaussian changes the value at 100 K by 17%."]}}, "dielectric_response": {"method": "Perturbation theory in r²SCAN+rVV10 by our DFT code, on a shifted 2×2×2 mesh, with the ions' part from the harmonic modes at Γ. One soft mode can dominate that part in a cell.", "known_error": "These weren't themselves checked against measurements. In 356 oxide cells both constants were a median 2% above those of a method in VASP, whose static constant erred by about 25% against measured oxides. That one was 1.6 to 1.8 times too high for five of nine films with much La or Zr, and only 0.4 to 0.6 of the four highest measured constants, those of Nb₂O₅, SrTa₂O₆, LaLuO₃ and a bismuth borate.", "electronic_dielectric_constant": 3.71, "static_dielectric_constant": 8.27, "mean_born_charges_e": {"Al": 2.9, "N": -2.37, "O": -1.99, "Si": 3.29}}, "run_times": ["r²SCAN+rVV10 relaxation, perturbation theory with a field and Allen–Feldman sums in our DFT code (100 atoms): 300 s on 16 vCPUs (AMD EPYC)."]}